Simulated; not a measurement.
{"formula": "Cu5In", "space_group": "C2/m", "property": "optical response and colour of a metal", "method": {"name": "r²SCAN", "program": "dft", "known_error": "In our tests on 21 metals, its reflectance near 633 nm missed the measured one by 4 percentage points in the median, but by 19 to 28 in copper, TiN and AuAl₂, and in an earlier test by 38 in VN."}, "notes": ["The spectrum is that of independent particles, without local fields or spin–orbit coupling. The free electrons' damping isn't calculated, but taken as 0.1 eV. The transitions between bands are smeared by 0.1 eV, and their lifetimes, which would smooth peaks and dips, are left out.", "A reflectance is a flat surface's at normal incidence, and the colour is that of its mirror reflection in daylight. They and ε are means over polarisations. The film is free-standing and has that mean ε, and the sunlight is AM1.5G. The sphere is far smaller than the wavelength, and a value for a range is a mean over photon energy. The dip is the lowest clear local minimum from 390 to 750 nm, and its place is only rough.", "r²SCAN puts the filled d bands of Cu too high, so any transitions from them begin too low, in a true metal by some tenths of an eV.", "The lowest plasmon is taken as the first energy at which ε₁ rises through zero with an ε₂ under 2, or under 5 if that zero is sharp. The strongest peak of energy loss can lie far higher. Over 8 eV ε₁ often grazes zero, so the plasmon can be many eV wide, and another zero could have counted. Its energy hasn't been tested against measurement."], "structure": {"cell": {"a": 8.33, "b": 3.694, "c": 5.354, "beta": 108.04}, "sites": [["Cu", "2a", 0, 0, 0], ["Cu", "4i", 0.3258, 0, 0.1516], ["Cu", "4i", 0.3349, 0, 0.6864], ["In", "2c", 0, 0, 0.5]], "relaxed_in": "r²SCAN", "starting_structure": "a calculated one from the Alexandria database"}, "values": {"unscreened_plasma_energy_of_free_electrons_eV": 8.91, "least_unscreened_plasma_energy_over_polarisations_eV": 8.76, "polarisation_of_plasmon_and_onset": "none, as they are those of the mean ε", "lowest_plasmon_eV": 11.16, "interband_onset_eV": null, "reflectance_percent": {"450 nm": 49, "550 nm": 58, "633 nm": 89, "650 nm": 91}, "permittivity_at_633_nm": {"ε1": -12, "ε2": 2.7}, "dip_in_reflectance": {"wavelength_nm": 490, "reflectance_percent": 45}, "interband_ε2": {"0.5 eV": 32, "0.75 eV": 8.5, "1 eV": 3.6, "1.25 eV": 2.0, "1.5 eV": 1.4, "2 eV": 1.9, "3 eV": 10, "5 eV": 6.1}, "plasmonic_quality_−ε1/ε2_at_633_nm": 4.5, "colour_CIELAB": {"L*": 83, "a*": 17, "b*": 15, "C*": 22}, "sunlight_absorbed_by_an_opaque_piece_percent": 19, "daylight_through_a_10_nm_film_percent": 54, "width_of_hyperbolic_range_eV": 0.0, "absorption_of_a_small_sphere_in_water_um2_per_um3": {"400 to 700 nm": 27, "700 to 1350 nm": 0.67}, "mean_interband_ε2_from_800_to_2500_nm": 6.8}, "ground_state": {"method": "r²SCAN", "program": "dft", "energy_above_hull_meV_per_atom": 39, "magnetic_order": "none"}, "notes_on_the_results": {"notes": ["The free electrons' plasma energy is 8.91 eV (9.0 along b, 9.0 at 29° from a and 8.8 at 11° from c). With the transitions between bands, the lowest plasmon lies at 11.16 eV, where the mean ε₁ rises through zero and ε₂, with the free electrons' part, is 1.7.", "Up to 8 eV, the mean ε₂ of the transitions between bands has a local peak of 10 at 3.0 eV. It is already over 1 at 0.3 eV, the lowest energy that is looked at, so no onset is given. A clear window, in which it stays under 1 just above the plasmon, is looked for only where the plasmon lies under 5 eV.", "Between 0.5 and 5 eV, a small sphere of it in water absorbs with its most prominent peak at 2.25 eV, where its cross-section for each volume is 43 μm² per μm³ and ε is −4.0 + 4.8i for the polarisation that absorbs most. By 5 eV that cross-section has risen further, to 83. The sphere's plasmon needs ε₁ near −3.5 and a small ε₂."]}, "run_times": {"this_property": ["r²SCAN single point with independent-particle optics (6 atoms, 864 k-points, 82 bands, k·p interpolation between the k-points): 2.3 min on 4 vCPUs (Intel Xeon)."]}}